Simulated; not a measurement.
{"formula": "NiAuSn", "space_group": "Pnma", "property": "orbital make-up of the electronic states", "method": {"name": "r²SCAN, with Löwdin's projections of the states", "program": "our DFT code", "known_error": "In our tests on 61 crystals, our DFT code and VASP agreed within 0.05 eV on a centre and 1 point on a share nine times in ten, but another choice of orbitals often changes a share by 10 to 60% of itself, and typically moves a centre by 0.1 eV, or by 0.3 for an early metal's d and 0.7 for a metal's p."}, "notes": ["Our DFT code projects the states on free atoms' orbitals, made orthogonal by Löwdin's method, and our own script averages over energy, so counts and shares are approximate.", "A shell's centre is the mean energy of the middle 80% of its filled states, over all its element's atoms, and its marks are the means around their 10% and 90% points. Its count includes its share of the bonds, so a formally empty shell has one too.", "Energies are from the Fermi level, and states are counted down to −12 eV, or −17 for Sn 5s and Sn 5p. A shell may have gaps between its marks, so its centre is a mean and needn't be a level. Weight in a distant band can pull a mark far out, and the centre too.", "Densities of states are of both spins, and are converged to about 5%, except beside narrow peaks and in dips. Those at the Fermi level are averaged over about 0.1 eV, so beside a steep edge they take in its tail.", "The rest of the states lies in shells that aren't named, such as most elements' outer s, or in no orbital, as between the atoms. Most metals' empty p shells aren't projected on, so their neighbours' counts and shares take in part of that weight.", "These states are calculated without spin–orbit coupling, which would split Au 5d and Sn 5p."], "values": {"filled_shells": {"Ni 3d": {"electrons_per_atom": 9.0, "centre_eV": -1.75, "lower_mark_eV": -3.6, "upper_mark_eV": -0.8}, "Au 5d": {"electrons_per_atom": 9.6, "centre_eV": -4.86, "lower_mark_eV": -5.9, "upper_mark_eV": -2.8}, "Sn 5s": {"electrons_per_atom": 1.6, "centre_eV": -7.82, "lower_mark_eV": -9.9, "upper_mark_eV": -2.5}, "Sn 5p": {"electrons_per_atom": 2.9, "centre_eV": -3.79, "lower_mark_eV": -6.8, "upper_mark_eV": -0.8}}, "states_at_the_fermi_level_per_eV_per_atom": 0.43, "mean_states_per_eV_per_atom_in_ranges_from_the_fermi_level": {"−1.5 to 0 eV": 1.05, "−0.3 to 0 eV": 0.49, "0 to 0.3 eV": 0.41, "0 to 1.5 eV": 0.35}, "shares_at_the_fermi_level_percent": {"Ni 3d": 45, "Sn 5p": 30, "Au 5d": 8, "Sn 5s": 6, "the rest": 12}, "states_at_the_fermi_level_per_eV_per_atom_of_its_element": {"Ni 3d": 0.57, "Au 5d": 0.098, "Sn 5s": 0.075, "Sn 5p": 0.38}}, "structure": {"cell": {"a": 8.438, "b": 4.083, "c": 6.123}, "sites": [["Ni", "4c", 0.1062, 0.25, 0.0049], ["Au", "4c", 0.3866, 0.25, 0.7981], ["Sn", "4c", 0.3556, 0.25, 0.2503]], "relaxed_in": "r²SCAN", "starting_structure": "a calculated one from the Alexandria database"}, "ground_state": {"method": "r²SCAN", "program": "our DFT code", "energy_above_hull_meV_per_atom": 6, "magnetic_order": "none"}, "notes_on_the_results": {"notes": ["Within 1.5 eV of the Fermi level the density of states, per eV and atom and averaged over about 0.1 eV, is highest (2.00) at −1.10 eV. It stays above half of that from −2.58 to −0.93 eV, which reaches beyond those 1.5 eV. Within 1.5 eV of the Fermi level it is lowest (0.30) at +1.05 eV."]}, "run_times": {"this_property": ["Our DFT code, r²SCAN single point with density of states (12 atoms, 270 k-points, 1,408-point k-mesh for the density of states): 33 s on 16 vCPUs (AMD EPYC)."]}}